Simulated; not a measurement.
{"material": "Mo₃Ge on GaN(10-10)", "family": "contacts to nitride semiconductors", "design": {"semiconductor": "GaN", "face": "(10-10)", "contact": "Mo3Ge"}, "name": "Mo₃Ge on GaN(10-10)", "semiconductor": "GaN", "semiconductor_face": "(10-10)", "contact": "Mo3Ge", "contact_structure": "A15", "contact_space_group": "Pm-3n", "spin": "none, so any magnetic order is left out", "terminating_element": null, "segregated_element": null, "method": "Periodic cells of alternating semiconductor and contact, each with two interfaces and its own orientation of the contact, which takes the strain. The learned potential PET-MAD chose each cell's endings and arrangement. Our DFT code then relaxed all but the semiconductor's middle in r²SCAN (PAW, 480 eV). A barrier joins r²SCAN's Fermi level to the bulk's HSE06 band edges through the electrostatic potential in that middle, with spin–orbit coupling in the valence edge. It and the interface energy are means of the cell's two interfaces. The interface energy is against the bulk semiconductor and the strained contact, whose strain energy is the learned potential's, at the chemical potentials given, which are in the middle of any range that is left free, and against the pure element for any added atoms. That with no reservoir has each cell at the potentials that favour it least, of those that the two crystals allow. A relaxation has settled once its forces are under 0.12 eV/Å and the next step promises under 0.03 eV, or once they are under 0.35 eV/Å and two steps have gained under 0.03 eV.", "check_against_measurements": {"summary": "This method failed its comparison with measurements on such contacts. Against published electron barriers of 13 contacts on GaN and AlN, it was 1.16 eV off (root mean square), though studies of n-type and p-type layers differ by more than that among themselves. Within one study, the difference between two contacts was 1.00 eV off, which is worse than the 0.42 eV of predicting none. AlGaN₂, BN, most compounds and interface energies are unchecked. That comparison came before the search was made to favour stoichiometric faces, and a rerun of most of its cases was still worse than predicting none. The calculated gaps of GaN and AlN are 3.15 and 5.61 eV, against a measured 3.43 (Liu et al., MRS Proceedings) and 6.02 (Physical Review B 82, 075208, 2010). So these values are this method's, and aren't known to be a real contact's.", "properties": {}}, "notes": ["with one cell, the barrier is that of the arrangement found, and another search could give a different one", "every interface is clean and at 0 K; the search lets the outer 3 to 4 Å of each crystal mix, which for a reactive metal can take up most or all of the contact, as that may be only 11 Å thick", "the search is short and can miss the lowest arrangement, and the barriers have no image lowering or band bending", "the k-mesh is shifted to leave out the zone's centre, so states at a band's very edge aren't sampled; a negative barrier means that the Fermi level lies in the band, and its size is rough", "VASP supplied the band edges' small steps from the k-mesh to the true extrema, and the spin–orbit shift", "in choosing the cells, any more or less N than a stoichiometric face has was priced at whichever end of the semiconductor's range of chemical potentials favours it least"], "electron_barrier_eV": 0.91, "hole_barrier_eV": 2.24, "hse06_band_gap_eV": 3.15, "interface_energy_J_per_m2": 1.83, "interface_energy_with_no_reservoir_J_per_m2": 1.9, "values_are": "means over the cells", "cells_without_a_result": 0, "barrier_standard_error_eV": 0.27, "barrier_standard_error_is": "from the 0.27 eV by which such a contact's cells usually scatter", "chemical_potentials_against_the_elements_eV": {"Ga": -0.65, "N": -0.65, "Mo": -0.11, "Ge": -0.32}, "cells": [{"contact_face": "(100)", "contact_strains_percent": [5.3, -3.1], "area_angstrom2": 49.7, "formula": "Ga48Ge14Mo38N48", "electron_barrier_eV": 0.91, "hole_barrier_eV": 2.24, "interface_energy_J_per_m2": 1.83, "k_mesh": [6, 4, 1], "largest_force_eV_per_angstrom": 0.103, "relaxation_settled": true, "thickest_mixed_layer_angstrom": 0.0, "contact_atoms": 52, "contact_atoms_over_3.6_angstrom_from_the_semiconductors": 38, "structure_from_the_learned_potential": {"lattice_angstrom": [[0.0, 5.194, 0.0], [-9.565, 0.0, 0.0], [4.771, -2.575, 38.773]], "species": ["Mo", "Mo", "Mo", "Ge", "Mo", "Ge", "Mo", "Mo", "Ge", "Mo", "Ge", "Mo", "Mo", "Ga", "N", "N", "Ga", "N", "Ga", "Ga", "N", "N", "Ga", "N", "Ga", "N", "Ga", "Ga", "N", "N", "Ga", "N", "N", "N", "Ga", "Ga", "Ga", "Ga", "N", "Ga", "N", "Ga", "N", "Ga", "N", "Ga", "N", "Ga", "N", "Ga", "N", "Ga", "N", "Ga", "N", "Ga", "N", "Ga", "N", "Ga", "N", "Ga", "N", "Ga", "N", "Ga", "N", "Ga", "N", "Ga", "N", "Ga", "N", "Ga", "N", "Ga", "N", "Ga", "N", "Ga", "N", "Ga", "N", "Ga", "N", "Ga", "Ga", "Ga", "N", "N", "N", "Ga", "N", "N", "Ga", "Ga", "N", "Ga", "N", "Ga", "N", "N", "Ga", "Ga", "N", "Ga", "N", "N", "Ga", "Mo", "Mo", "Ge", "Mo", "Ge", "Mo", "Mo", "Ge", "Mo", "Ge", "Mo", "Mo", "Mo", "Mo", "Mo", "Ge", "Ge", "Mo", "Mo", "Mo", "Mo", "Mo", "Mo", "Mo", "Mo", "Mo", "Mo", "Ge", "Ge", "Mo", "Mo", "Ge", "Ge", "Mo", "Mo", "Mo", "Mo", "Mo", "Mo"], "cartesian_positions_angstrom": [[-4.446, 4.548, -14.555], [-4.445, 1.988, -14.556], [-9.182, 1.974, -14.547], [-6.821, 3.264, -14.503], [-9.21, 4.54, -14.482], [-2.078, 3.288, -14.465], [-6.783, 0.644, -13.1], [-1.93, 0.766, -13.097], [-4.331, 0.705, -12.29], [-5.359, 3.269, -12.227], [-9.157, 0.736, -12.183], [-1.047, 3.101, -12.129], [-7.971, 3.232, -12.106], [-1.613, 0.066, -10.264], [-4.812, 3.237, -10.167], [-1.553, 3.248, -10.17], [-7.969, 5.201, -10.019], [-7.969, 3.256, -10.032], [-4.795, 5.174, -10.01], [-3.184, 2.6, -9.29], [-3.165, 0.642, -9.205], [-0.037, 0.639, -9.168], [-6.368, 2.589, -9.186], [-6.383, 0.647, -9.156], [-0.003, 2.588, -9.164], [-3.186, 3.227, -7.422], [-3.17, 5.185, -7.353], [-0.019, 5.184, -7.33], [-6.372, 3.23, -7.354], [-0.007, 3.231, -7.346], [-6.38, 5.182, -7.302], [-4.769, 0.635, -6.444], [-7.982, 0.635, -6.432], [-1.601, 0.64, -6.427], [-4.765, 2.595, -6.448], [-1.61, 2.595, -6.441], [-7.972, 2.592, -6.427], [-4.778, -0.0, -4.592], [-4.779, 3.236, -4.613], [-1.596, -0.001, -4.586], [-1.598, 3.237, -4.608], [-7.973, -0.001, -4.584], [-7.971, 3.238, -4.601], [-6.377, 2.599, -3.682], [-6.377, 0.642, -3.682], [-3.188, 2.599, -3.682], [-3.188, 0.642, -3.682], [0.0, 2.599, -3.682], [0.0, 0.642, -3.682], [-3.188, 0.002, -1.841], [-3.188, 3.239, -1.841], [0.0, 0.002, -1.841], [0.0, 3.239, -1.841], [-6.377, 0.002, -1.841], [-6.377, 3.239, -1.841], [-4.783, 2.599, -0.92], [-4.783, 0.642, -0.92], [-1.594, 2.599, -0.92], [-1.594, 0.642, -0.92], [-7.971, 2.599, -0.92], [-7.971, 0.642, -0.92], [-1.594, 0.002, 0.92], [-1.594, 3.239, 0.92], [-7.971, 0.002, 0.92], [-7.971, 3.239, 0.92], [-4.783, 0.002, 0.92], [-4.783, 3.239, 0.92], [-3.188, 2.599, 1.841], [-3.188, 0.642, 1.841], [0.0, 2.599, 1.841], [0.0, 0.642, 1.841], [-6.377, 2.599, 1.841], [-6.377, 0.642, 1.841], [0.0, 0.002, 3.682], [0.0, 3.239, 3.682], [-6.377, 0.002, 3.682], [-6.377, 3.239, 3.682], [-3.188, 0.002, 3.682], [-3.188, 3.239, 3.682], [-1.595, 2.598, 4.586], [-1.598, 0.642, 4.608], [-7.973, 2.598, 4.584], [-7.971, 0.643, 4.601], [-4.778, 2.599, 4.592], [-4.779, 0.641, 4.612], [-7.971, 5.196, 6.427], [-1.609, 5.198, 6.441], [-4.765, 5.198, 6.447], [-1.6, 3.243, 6.427], [-7.981, 3.239, 6.432], [-4.768, 3.239, 6.444], [-6.378, 2.594, 7.302], [-0.007, 0.643, 7.345], [-6.371, 0.641, 7.353], [-0.018, 2.596, 7.331], [-3.169, 2.596, 7.352], [-3.185, 0.638, 7.42], [-0.002, 5.197, 9.164], [-6.381, 3.257, 9.156], [-6.366, 5.198, 9.186], [-0.034, 3.249, 9.169], [-3.164, 3.251, 9.205], [-3.184, 5.208, 9.289], [-4.794, 2.588, 10.009], [-7.968, 0.672, 10.03], [-7.965, 2.618, 10.021], [-1.552, 0.662, 10.169], [-4.811, 0.652, 10.168], [-1.612, 2.675, 10.26], [-7.98, 0.654, 12.102], [-1.043, 0.539, 12.129], [-9.164, 3.35, 12.184], [-5.362, 0.69, 12.23], [-4.336, 3.32, 12.293], [-1.937, 3.373, 13.098], [-6.789, 3.274, 13.093], [-2.09, 0.707, 14.464], [-9.22, 1.962, 14.484], [-6.829, 0.693, 14.502], [-9.191, 4.596, 14.543], [-4.457, 4.608, 14.554], [-4.456, 1.97, 14.556], [-6.813, 3.287, 15.626], [-2.039, 3.281, 15.652], [-4.429, 3.284, 16.959], [-9.209, 3.27, 16.936], [-8.02, 0.686, 16.955], [-3.234, 0.681, 16.955], [-5.631, 0.686, 16.964], [-0.851, 0.678, 16.927], [-6.823, 3.284, 18.157], [-2.033, 3.279, 18.151], [-4.429, 1.98, 19.389], [-9.211, 1.98, 19.382], [-4.428, 4.589, 19.392], [-9.211, 4.589, 19.38], [-6.817, 0.687, 19.396], [-2.034, 0.687, 19.381], [-6.818, 3.28, 20.621], [-2.043, 3.285, 20.614], [-4.427, 3.268, 21.836], [-9.212, 3.284, 21.812], [-8.018, 0.681, 21.818], [-3.239, 0.685, 21.819], [-5.635, 0.677, 21.848], [-0.849, 0.686, 21.811], [-6.822, 3.283, 23.117], [-2.029, 3.284, 23.145]]}, "structure_relaxed_in_r2scan": {"lattice_angstrom": [[0.0, 5.194, 0.0], [-9.565, 0.0, 0.0], [4.781, -2.61, 38.734]], "species": ["Mo", "Mo", "Mo", "Ge", "Mo", "Ge", "Mo", "Mo", "Ge", "Mo", "Ge", "Mo", "Mo", "Ga", "N", "N", "Ga", "N", "Ga", "Ga", "N", "N", "Ga", "N", "Ga", "N", "Ga", "Ga", "N", "N", "Ga", "N", "N", "N", "Ga", "Ga", "Ga", "Ga", "N", "Ga", "N", "Ga", "N", "Ga", "N", "Ga", "N", "Ga", "N", "Ga", "N", "Ga", "N", "Ga", "N", "Ga", "N", "Ga", "N", "Ga", "N", "Ga", "N", "Ga", "N", "Ga", "N", "Ga", "N", "Ga", "N", "Ga", "N", "Ga", "N", "Ga", "N", "Ga", "N", "Ga", "N", "Ga", "N", "Ga", "N", "Ga", "Ga", "Ga", "N", "N", "N", "Ga", "N", "N", "Ga", "Ga", "N", "Ga", "N", "Ga", "N", "N", "Ga", "Ga", "N", "Ga", "N", "N", "Ga", "Mo", "Mo", "Ge", "Mo", "Ge", "Mo", "Mo", "Ge", "Mo", "Ge", "Mo", "Mo", "Mo", "Mo", "Mo", "Ge", "Ge", "Mo", "Mo", "Mo", "Mo", "Mo", "Mo", "Mo", "Mo", "Mo", "Mo", "Ge", "Ge", "Mo", "Mo", "Ge", "Ge", "Mo", "Mo", "Mo", "Mo", "Mo", "Mo"], "cartesian_positions_angstrom": [[-4.468, 4.636, -14.523], [-4.472, 2.079, -14.513], [-9.219, 2.061, -14.554], [-6.862, 3.337, -14.485], [-9.238, 4.651, -14.505], [-2.097, 3.366, -14.456], [-6.786, 0.696, -13.111], [-1.952, 0.854, -13.057], [-4.342, 0.775, -12.259], [-5.392, 3.325, -12.229], [-9.143, 0.846, -12.193], [-1.022, 3.174, -12.126], [-8.023, 3.35, -12.099], [-1.639, 0.072, -10.295], [-4.806, 3.259, -10.15], [-1.551, 3.265, -10.15], [-7.978, 5.217, -10.014], [-7.956, 3.287, -9.996], [-4.802, 5.184, -10.01], [-3.18, 2.61, -9.288], [-3.172, 0.657, -9.196], [-0.05, 0.662, -9.181], [-6.36, 2.606, -9.183], [-6.387, 0.669, -9.147], [-0.002, 2.606, -9.169], [-3.184, 3.235, -7.407], [-3.17, 5.192, -7.364], [-0.024, 5.197, -7.349], [-6.367, 3.243, -7.335], [-0.007, 3.245, -7.332], [-6.38, 5.193, -7.312], [-4.769, 0.644, -6.439], [-7.984, 0.645, -6.432], [-1.603, 0.647, -6.424], [-4.764, 2.601, -6.447], [-1.607, 2.601, -6.443], [-7.972, 2.601, -6.432], [-4.779, 0.002, -4.598], [-4.778, 3.239, -4.602], [-1.596, 0.001, -4.594], [-1.598, 3.241, -4.599], [-7.975, 0.002, -4.594], [-7.97, 3.241, -4.593], [-6.377, 2.599, -3.682], [-6.377, 0.642, -3.682], [-3.188, 2.599, -3.682], [-3.188, 0.642, -3.682], [0.0, 2.599, -3.682], [0.0, 0.642, -3.682], [-3.188, 0.002, -1.841], [-3.188, 3.239, -1.841], [0.0, 0.002, -1.841], [0.0, 3.239, -1.841], [-6.377, 0.002, -1.841], [-6.377, 3.239, -1.841], [-4.783, 2.599, -0.92], [-4.783, 0.642, -0.92], [-1.594, 2.599, -0.92], [-1.594, 0.642, -0.92], [-7.971, 2.599, -0.92], [-7.971, 0.642, -0.92], [-1.594, 0.002, 0.92], [-1.594, 3.239, 0.92], [-7.971, 0.002, 0.92], [-7.971, 3.239, 0.92], [-4.783, 0.002, 0.92], [-4.783, 3.239, 0.92], [-3.188, 2.599, 1.841], [-3.188, 0.642, 1.841], [0.0, 2.599, 1.841], [0.0, 0.642, 1.841], [-6.377, 2.599, 1.841], [-6.377, 0.642, 1.841], [0.0, 0.002, 3.682], [0.0, 3.239, 3.682], [-6.377, 0.002, 3.682], [-6.377, 3.239, 3.682], [-3.188, 0.002, 3.682], [-3.188, 3.239, 3.682], [-1.596, 2.598, 4.593], [-1.598, 0.643, 4.599], [-7.974, 2.598, 4.594], [-7.97, 0.643, 4.593], [-4.779, 2.598, 4.598], [-4.778, 0.641, 4.602], [-7.971, 5.197, 6.432], [-1.608, 5.197, 6.443], [-4.763, 5.196, 6.447], [-1.602, 3.243, 6.422], [-7.984, 3.241, 6.431], [-4.769, 3.239, 6.437], [-6.38, 2.594, 7.31], [-0.007, 0.646, 7.33], [-6.366, 0.644, 7.335], [-0.023, 2.598, 7.348], [-3.17, 2.595, 7.362], [-3.184, 0.639, 7.406], [-0.002, 5.199, 9.167], [-6.387, 3.262, 9.146], [-6.359, 5.199, 9.182], [-0.048, 3.255, 9.18], [-3.171, 3.251, 9.194], [-3.18, 5.204, 9.286], [-4.801, 2.583, 10.008], [-7.956, 0.686, 9.994], [-7.977, 2.615, 10.014], [-1.551, 0.664, 10.148], [-4.804, 0.659, 10.148], [-1.638, 2.664, 10.291], [-8.036, 0.744, 12.097], [-1.021, 0.579, 12.125], [-9.149, 3.434, 12.191], [-5.388, 0.721, 12.23], [-4.344, 3.366, 12.256], [-1.955, 3.437, 13.058], [-6.79, 3.29, 13.104], [-2.1, 0.759, 14.453], [-9.241, 2.046, 14.504], [-6.866, 0.733, 14.48], [-9.223, 4.649, 14.552], [-4.476, 4.668, 14.508], [-4.472, 2.029, 14.518], [-6.832, 3.329, 15.6], [-2.052, 3.33, 15.61], [-4.438, 3.327, 16.922], [-9.23, 3.318, 16.927], [-8.038, 0.73, 16.943], [-3.259, 0.727, 16.938], [-5.64, 0.729, 16.94], [-0.858, 0.732, 16.923], [-6.836, 3.318, 18.142], [-2.054, 3.327, 18.137], [-4.445, 2.025, 19.368], [-9.227, 2.025, 19.363], [-4.441, 4.621, 19.369], [-9.223, 4.621, 19.361], [-6.832, 0.724, 19.375], [-2.05, 0.724, 19.355], [-6.837, 3.327, 20.594], [-2.053, 3.317, 20.588], [-4.447, 3.316, 21.805], [-9.22, 3.325, 21.808], [-8.04, 0.725, 21.793], [-3.255, 0.727, 21.787], [-5.64, 0.731, 21.808], [-0.857, 0.727, 21.79], [-6.834, 3.327, 23.121], [-2.048, 3.325, 23.131]]}}], "notes_on_the_results": {"notes": ["the search could add or remove atoms at the chemical potentials given, as if from a reservoir, and the interface energy includes what that gained; had the two crystals been their only source, with pure elements left over, the same cells would give 1.90 J/m², or less if those elements reacted in turn"]}, "run_times": ["structure search with the learned potential PET-MAD (148 atoms): 584 s on 16 vCPUs (Intel Xeon).", "r²SCAN relaxation in our DFT code (148 atoms): 394 s on 16 vCPUs (AMD EPYC).", "r²SCAN single point in our DFT code (148 atoms): 1,145 s on 16 vCPUs (AMD EPYC)."]}